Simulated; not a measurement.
{"formula": "Hf6NiGe2", "space_group": "P-62m", "property": "optical response and colour of a metal", "method": {"name": "r²SCAN", "program": "dft", "known_error": "In our tests on 21 metals, its reflectance near 633 nm missed the measured one by 4 percentage points in the median, but by 19 to 28 in copper, TiN and AuAl₂, and in an earlier test by 38 in VN."}, "notes": ["The spectrum is that of independent particles, without local fields or spin–orbit coupling. The free electrons' damping isn't calculated, but taken as 0.1 eV. The transitions between bands are smeared by 0.1 eV, and their lifetimes, which would smooth peaks and dips, are left out.", "A reflectance is a flat surface's at normal incidence, and the colour is that of its mirror reflection in daylight. They and ε are means over polarisations. The film is free-standing and has that mean ε, and the sunlight is AM1.5G. The sphere is far smaller than the wavelength, and a value for a range is a mean over photon energy.", "The lowest plasmon is taken as the first energy at which ε₁ rises through zero with an ε₂ under 2, or under 5 if that zero is sharp. The strongest peak of energy loss can lie far higher. Over 8 eV ε₁ often grazes zero, so the plasmon can be many eV wide, and another zero could have counted. Its energy hasn't been tested against measurement."], "structure": {"cell": {"a": 7.476, "c": 3.521}, "sites": [["Hf", "3f", 0.4064, 0, 0], ["Hf", "3g", 0.7504, 0, 0.5], ["Ni", "1a", 0, 0, 0], ["Ge", "2d", "1/3", "2/3", 0.5]], "relaxed_in": "r²SCAN", "starting_structure": "a calculated one from the Alexandria database"}, "values": {"unscreened_plasma_energy_of_free_electrons_eV": 3.51, "least_unscreened_plasma_energy_over_polarisations_eV": 2.12, "polarisation_of_plasmon_and_onset": "along c", "lowest_plasmon_eV": 18.49, "interband_onset_eV": null, "reflectance_percent": {"450 nm": 51, "550 nm": 48, "633 nm": 56, "650 nm": 56}, "permittivity_at_633_nm": {"ε1": -0.55, "ε2": 23}, "interband_ε2": {"0.5 eV": 69, "0.75 eV": 43, "1 eV": 23, "1.25 eV": 19, "1.5 eV": 24, "2 eV": 22, "3 eV": 13, "5 eV": 8.3}, "plasmonic_quality_−ε1/ε2_at_633_nm": 0.02, "colour_CIELAB": {"L*": 77, "a*": 4, "b*": 1, "C*": 4}, "sunlight_absorbed_by_an_opaque_piece_percent": 45, "daylight_through_a_10_nm_film_percent": 25, "width_of_hyperbolic_range_eV": 0.0, "absorption_of_a_small_sphere_in_water_um2_per_um3": {"400 to 700 nm": 15, "700 to 1350 nm": 5.3}, "mean_interband_ε2_from_800_to_2500_nm": 32}, "ground_state": {"method": "r²SCAN", "program": "dft", "energy_above_hull_meV_per_atom": 31, "magnetic_order": "none"}, "notes_on_the_results": {"notes": ["The free electrons' plasma energy is 3.51 eV (2.1 across c and 5.3 along c). The plasmon is given for light polarised along c, where the crystal conducts best. That polarisation's ε₁ first rises through zero at 1.41 eV, but with an ε₂ of 19 that is too damped to count as a plasmon. The lowest zero that is sharp, or has little loss, is the plasmon at 18.49 eV.", "Up to 8 eV, the mean ε₂ of the transitions between bands has local peaks of 25 at 1.8 eV and 13 at 4.1 eV. For light polarised along c, the ε₂ of the transitions between bands is already over 1 at 0.3 eV, the lowest energy that is looked at, so no onset is given. A clear window, in which it stays under 1 just above the plasmon, is looked for only where the plasmon lies under 5 eV.", "At 633 nm, by axis, ε is 0.78 + 22i across c and −3.2 + 26i along c. Depending on the polarisation, it reflects 54% across c and 60% along c, a contrast of 6 points.", "The absorption of a small sphere of it in water has no strong, clear peak between 0.5 and 5 eV, but rises to 52 μm² per μm³ by 5 eV. The sphere's plasmon needs ε₁ near −3.5 and a small ε₂.", "From 1.90 eV to 2.87 eV, ε₁ is negative for one polarisation and positive for another, and that is the widest of several such stretches. But to count as hyperbolic it has to be larger in size than ε₂ in both, and no such range is 0.05 eV wide. Within that stretch it comes nearest at 2.20 eV, where ε is 4.2 + 15i across c and −4.2 + 17i along c."]}, "run_times": {"this_property": ["r²SCAN single point with independent-particle optics (9 atoms, 432 k-points, 189 bands, k·p interpolation between the k-points): 2.4 min on 4 vCPUs (AMD EPYC)."]}}